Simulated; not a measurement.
{"material": "amorphous SiO₂/largely crystalline HfO₂ with an oxide layer of 75% Al and 25% Ti", "family": "dipole layers between amorphous silica and largely crystalline hafnia", "design": {"dopant": "Al", "codopant": "Ti", "share": 25}, "added_cations_1e14_per_cm2": {"Al": 5.44, "Ti": 1.81}, "method": "Learned potentials made this structure. NEP89 quenched the two films, and PET-MAD relaxed them, and then, with every mass set to 25 u, melted the middle of the stack at 5000 K, held it at 3200 K for 4.5 ps, cooled it to 1400 K in 9 ps and then to 100 K, and relaxed it. r²SCAN at 500 eV (PAW, Γ point, dipole correction) then relaxed it for up to 12 steps, towards 0.12 eV/Å. Atoms tagged 0 stayed where the potentials put them, and those tagged 2 moved as one body. The undoped stacks' and crystalline oxides' values were calculated beforehand in the DFT code, with the same PAW files. A threshold shift is the vacuum step of a blank, which is the same stack with a layer of HfO₂, less this stack's.", "check_against_measurements": "This method missed its check: for six elements, differences between mean shifts were 0.32 V off, where 0.25 was allowed and predicting no change gives 0.44. That supports a large change's direction, and not its size. The other quantities are unchecked. Measured with Al alone, in other stacks: +40 mV for each 10¹⁴/cm² (Suarez-Segovia et al., IEEE Electron Device Letters), and +0.12 V for 0.56 nm of its oxide (Zheng et al., IEEE Transactions on Electron Devices, 2022). Measured with Ti alone, in other stacks: about +0.25 V for 1 nm of its oxide (Maeng et al., Applied Physics Letters 96, 082905, 2010).", "limits": "There is no silicon channel, gate metal or fixed charge, and the layer was put at the interface by hand. The potentials have no explicit long-range electrostatics. PET-MAD's energies favour large dipoles more than r²SCAN's do, so it probably exaggerates differences between layers. The slab's free faces can set its gap. The melt's height is fixed by an assumed volume for each oxide, which the added thickness mostly repeats.", "note": "This is one small glass. Its step scatters from glass to glass by 0.6 to 1.2 V, depending on the layer, so only the mean of many is a prediction. A state's shares are as the DFT code divides it among the atoms, and another division would give other shares.", "zero_of_the_shifts": "The blank only adds HfO₂ to HfO₂, which should shift nothing, yet its vacuum step lies 0.26 ± 0.05 V from that of the stack with no layer, for an unknown cause. So the zero of these shifts is unsure by about that much, and those from the blank were mostly more negative than the measured ones.", "threshold_shift_of_all_cells_V": {"mean": 0.167, "standard_error": 0.069, "cells": 128, "mean_from_the_stack_with_no_layer": 0.431}, "r2SCAN": {"vacuum_step_hafnia_less_silica_eV": -2.326, "slab_gap_eV": 2.876, "highest_filled_state_shares": {"O": 0.95, "Si": 0.02, "Hf": 0.02, "Ti": 0.0, "Al": 0.01}, "lowest_empty_state_shares": {"O": 0.19, "Si": 0.0, "Hf": 0.02, "Ti": 0.77, "Al": 0.01}, "threshold_shift_V": 1.155, "largest_force_left_eV_per_angstrom": 0.678, "dopants": {"Al": {"effective_coordination_number": 4.21, "oxygen_bond_angstrom": 1.796, "share_of_its_oxygens_on_Si": 0.23, "share_of_its_oxygens_on_Hf": 0.64}, "Ti": {"effective_coordination_number": 4.2, "oxygen_bond_angstrom": 1.875, "share_of_its_oxygens_on_Si": 0.2, "share_of_its_oxygens_on_Hf": 0.6}}, "Si_O_Si_bridges": 44, "oxygens_on_one_Si": 8, "O_O_bonds": 0}, "structure_from_the_learned_potentials": {"cell_angstrom": [10.5, 10.5, 29.0], "elements": "O O O O O Si Si O O O O O O O Si O O Si O O O Si Si Si Si O O Si O O O Si O Si O O O O O O O Si O O O Si O Si O O Si Si O O Si O Si O O Si Si O O O Si O Si O O Si O Si Hf Hf Hf Hf Hf O O O O Hf O O Hf O Hf Hf Hf O O O O Hf O Hf O O O O O O O O O O O O O O O Hf Hf O Hf O Hf O O O Hf O Hf O O O O Hf O Hf O Hf Hf Hf O O O O O O O O O Hf Ti O Al O O Al O O O O O O Ti Al O O Al O O Al Al", "tags": "111011110011111000011110100010110000011011011000010000010010110001100001212121212122212122111222111222212211211212212212111122111111212212212211111111111111111111111", "positions_angstrom": [[9.74, 8.18, 14.711], [2.226, 7.828, 10.72], [2.16, 4.656, 10.29], [6.349, 4.383, 5.974], [6.942, 9.094, 9.31], [3.055, 7.415, 12.05], [1.713, 4.699, 11.868], [4.59, 7.163, 11.607], [3.03, 7.819, 6.326], [0.044, 4.913, 8.704], [0.031, 0.275, 10.168], [8.154, 3.682, 12.615], [7.093, 7.989, 11.603], [6.413, 5.292, 11.613], [3.611, 1.149, 11.01], [4.617, 9.996, 6.494], [5.6, 1.878, 5.98], [1.66, 4.864, 8.76], [2.139, 3.711, 7.728], [2.28, 6.072, 12.542], [8.14, 10.055, 13.912], [7.121, 4.888, 13.011], [2.492, 8.996, 9.645], [7.954, 4.515, 6.238], [6.078, 6.771, 11.136], [3.749, 8.804, 8.675], [10.024, 2.492, 7.66], [2.183, 3.877, 6.107], [5.169, 1.725, 10.777], [4.959, 3.397, 8.053], [8.195, 10.497, 11.271], [9.428, 3.388, 11.689], [3.728, 3.622, 5.677], [8.817, 10.15, 6.374], [9.662, 0.844, 5.642], [1.021, 2.878, 5.512], [1.15, 9.013, 8.673], [5.95, 4.482, 14.002], [6.252, 6.579, 9.536], [2.187, 6.271, 8.165], [10.391, 9.914, 12.708], [9.686, 9.684, 14.185], [5.723, 0.973, 8.453], [9.331, 8.498, 10.083], [2.977, 10.22, 10.595], [6.803, 7.678, 8.525], [1.872, 5.429, 5.699], [10.202, 9.527, 9.156], [5.679, 7.827, 7.356], [3.342, 1.029, 12.675], [5.149, 3.364, 6.426], [10.038, 2.383, 6.032], [9.385, 9.998, 7.875], [8.171, 4.303, 7.853], [5.798, 0.552, 6.87], [3.215, 2.007, 9.608], [9.48, 3.697, 8.602], [8.848, 3.365, 5.492], [9.964, 1.921, 12.134], [4.233, 8.568, 7.161], [7.873, 9.043, 10.644], [9.074, 3.259, 10.098], [7.244, 10.468, 6.491], [8.555, 5.945, 5.721], [9.135, 7.288, 6.441], [2.345, 3.508, 12.768], [4.822, 2.148, 9.162], [8.223, 7.359, 7.8], [0.26, 7.228, 6.618], [1.817, 6.752, 6.654], [8.934, 8.699, 5.639], [9.761, 0.409, 11.598], [0.973, 1.335, 23.072], [5.214, 4.909, 19.443], [3.567, 3.085, 21.987], [10.318, 8.337, 19.439], [8.815, 6.585, 21.964], [4.407, 3.054, 19.896], [2.451, 4.834, 21.692], [6.356, 3.468, 16.411], [7.696, 4.836, 21.679], [2.533, 2.311, 14.301], [4.938, 3.089, 23.461], [7.38, 10.08, 23.497], [6.232, 1.334, 23.083], [0.897, 2.791, 15.35], [3.568, 6.587, 21.984], [10.5, 1.409, 19.324], [8.813, 10.085, 21.963], [2.124, 3.083, 23.508], [9.337, 5.14, 17.738], [6.173, 8.235, 17.556], [4.651, 6.192, 15.96], [6.232, 4.835, 23.081], [10.182, 3.085, 23.439], [0.977, 4.833, 23.074], [3.346, 8.361, 17.745], [1.269, 1.248, 17.549], [1.026, 3.135, 19.519], [4.977, 1.341, 21.502], [4.978, 8.335, 21.5], [7.381, 6.585, 23.495], [2.123, 6.586, 23.501], [6.309, 6.765, 19.582], [7.697, 8.334, 21.676], [10.224, 1.338, 21.482], [2.928, 0.27, 15.243], [9.0, 3.004, 19.568], [10.225, 8.339, 21.484], [6.318, 9.964, 19.512], [6.8, 1.779, 18.312], [6.234, 8.333, 23.079], [7.792, 6.538, 18.156], [7.38, 3.086, 23.497], [0.976, 8.336, 23.072], [3.788, 6.597, 19.751], [3.566, 10.088, 21.983], [4.936, 10.088, 23.456], [3.114, 8.599, 13.178], [2.122, 10.086, 23.505], [2.621, 10.312, 17.917], [9.111, 6.561, 19.864], [7.79, 10.078, 18.099], [6.99, 4.61, 18.575], [10.183, 6.586, 23.438], [4.937, 6.587, 23.46], [1.127, 9.871, 19.22], [5.03, 8.339, 19.273], [3.761, 10.167, 19.736], [2.803, 6.303, 17.869], [4.016, 4.797, 17.927], [0.092, 4.858, 19.315], [8.814, 3.086, 21.964], [5.211, 1.264, 19.451], [2.449, 1.338, 21.689], [10.225, 4.834, 21.486], [6.912, 0.162, 16.342], [2.452, 8.339, 21.691], [4.975, 4.84, 21.501], [9.076, 10.09, 19.902], [10.181, 10.091, 23.438], [7.696, 1.335, 21.686], [7.502, 6.728, 16.066], [5.524, 1.734, 16.221], [10.492, 4.335, 16.238], [7.929, 6.18, 13.469], [7.948, 3.202, 17.982], [4.006, 3.087, 15.368], [9.237, 2.92, 16.67], [6.676, 10.074, 14.691], [8.91, 8.341, 17.971], [5.432, 0.788, 14.352], [1.353, 4.984, 17.341], [10.058, 5.497, 15.075], [9.357, 0.762, 17.742], [5.465, 8.778, 14.764], [3.923, 10.036, 13.978], [8.828, 6.732, 14.798], [1.137, 6.74, 19.134], [0.097, 4.504, 11.905], [5.837, 7.48, 15.931], [4.238, 1.071, 17.652], [10.375, 0.21, 15.209], [5.173, 4.532, 15.53], [10.373, 1.482, 16.349]]}, "structure_after_r2SCAN": {"cell_angstrom": [10.5, 10.5, 29.0], "elements": "O O O O O Si Si O O O O O O O Si O O Si O O O Si Si Si Si O O Si O O O Si O Si O O O O O O O Si O O O Si O Si O O Si Si O O Si O Si O O Si Si O O O Si O Si O O Si O Si Hf Hf Hf Hf Hf O O O O Hf O O Hf O Hf Hf Hf O O O O Hf O Hf O O O O O O O O O O O O O O O Hf Hf O Hf O Hf O O O Hf O Hf O O O O Hf O Hf O Hf Hf Hf O O O O O O O O O Hf Ti O Al O O Al O O O O O O Ti Al O O Al O O Al Al", "tags": "111011110011111000011110100010110000011011011000010000010010110001100001212121212122212122111222111222212211211212212212111122111111212212212211111111111111111111111", "positions_angstrom": [[10.533, 7.916, 14.527], [2.222, 7.831, 10.736], [2.221, 4.661, 10.262], [6.349, 4.383, 5.974], [6.947, 9.078, 9.348], [3.093, 7.35, 12.009], [1.83, 4.645, 11.842], [4.575, 7.017, 11.482], [3.03, 7.819, 6.326], [0.044, 4.913, 8.704], [-0.014, 0.312, 10.118], [8.261, 3.682, 12.668], [7.043, 7.972, 11.62], [6.527, 5.299, 11.701], [3.709, 1.097, 10.982], [4.617, 9.996, 6.494], [5.6, 1.878, 5.98], [1.66, 4.864, 8.76], [2.139, 3.711, 7.728], [2.306, 6.038, 12.547], [8.535, 9.357, 13.956], [7.376, 4.999, 13.044], [2.49, 8.985, 9.642], [7.954, 4.515, 6.238], [6.105, 6.712, 11.112], [3.749, 8.804, 8.675], [10.024, 2.492, 7.66], [2.183, 3.877, 6.107], [5.238, 1.729, 10.754], [4.959, 3.397, 8.053], [8.229, 10.407, 11.411], [9.502, 3.326, 11.708], [3.728, 3.622, 5.677], [8.817, 10.15, 6.374], [9.662, 0.844, 5.642], [1.021, 2.878, 5.512], [1.15, 9.013, 8.673], [6.31, 4.843, 14.199], [6.327, 6.524, 9.521], [2.187, 6.271, 8.165], [10.614, 9.821, 12.549], [10.143, 9.403, 14.067], [5.723, 0.973, 8.453], [9.343, 8.494, 10.097], [2.991, 10.206, 10.592], [6.803, 7.678, 8.525], [1.872, 5.429, 5.699], [10.202, 9.527, 9.156], [5.679, 7.827, 7.356], [3.57, 0.909, 12.659], [5.149, 3.364, 6.426], [10.038, 2.383, 6.032], [9.385, 9.998, 7.875], [8.171, 4.303, 7.853], [5.798, 0.552, 6.87], [3.248, 1.987, 9.624], [9.48, 3.697, 8.602], [8.848, 3.365, 5.492], [9.966, 1.839, 12.174], [4.233, 8.568, 7.161], [7.883, 8.998, 10.681], [9.125, 3.248, 10.118], [7.244, 10.468, 6.491], [8.555, 5.945, 5.721], [9.135, 7.288, 6.441], [2.646, 3.482, 12.648], [4.842, 2.157, 9.152], [8.223, 7.359, 7.8], [0.26, 7.228, 6.618], [1.817, 6.752, 6.654], [8.934, 8.699, 5.639], [9.817, 0.35, 11.591], [1.567, 1.173, 22.817], [5.822, 4.723, 19.172], [4.161, 2.923, 21.732], [10.917, 8.203, 19.172], [9.41, 6.423, 21.709], [4.944, 2.914, 19.65], [3.045, 4.672, 21.436], [6.824, 3.306, 16.218], [8.29, 4.674, 21.424], [2.97, 2.28, 14.122], [5.532, 2.927, 23.205], [7.974, 9.918, 23.242], [6.826, 1.172, 22.828], [1.323, 2.616, 15.14], [4.162, 6.425, 21.729], [11.062, 1.252, 19.072], [9.408, 9.923, 21.708], [2.718, 2.921, 23.253], [10.002, 5.078, 17.519], [6.711, 8.217, 17.296], [4.954, 6.289, 15.911], [6.827, 4.673, 22.825], [10.776, 2.923, 23.184], [1.571, 4.671, 22.819], [3.878, 8.247, 17.548], [1.766, 1.12, 17.287], [1.589, 3.024, 19.209], [5.571, 1.179, 21.246], [5.572, 8.173, 21.245], [7.975, 6.423, 23.24], [2.717, 6.424, 23.246], [6.868, 6.62, 19.255], [8.291, 8.172, 21.421], [10.819, 1.176, 21.227], [3.421, 0.036, 15.299], [9.562, 2.832, 19.402], [10.819, 8.177, 21.229], [6.865, 9.804, 19.299], [7.368, 1.607, 18.164], [6.828, 8.171, 22.824], [8.401, 6.396, 17.922], [7.975, 2.924, 23.242], [1.57, 8.174, 22.816], [4.383, 6.336, 19.425], [4.16, 9.926, 21.728], [5.531, 9.926, 23.2], [3.314, 8.507, 13.16], [2.716, 9.924, 23.249], [3.172, 10.206, 17.578], [9.696, 6.424, 19.63], [8.296, 9.93, 17.86], [7.629, 4.447, 18.36], [10.778, 6.424, 23.183], [5.531, 6.425, 23.205], [1.684, 9.749, 18.937], [5.558, 8.213, 18.996], [4.323, 10.018, 19.491], [3.486, 6.143, 17.495], [4.795, 4.565, 17.484], [0.716, 4.778, 19.097], [9.408, 2.924, 21.709], [5.753, 1.103, 19.216], [3.043, 1.176, 21.434], [10.819, 4.672, 21.231], [7.396, 0.104, 16.088], [3.046, 8.177, 21.435], [5.569, 4.678, 21.246], [9.635, 9.924, 19.655], [10.775, 9.929, 23.182], [8.29, 1.173, 21.43], [8.016, 6.637, 15.864], [5.988, 1.627, 15.949], [11.004, 4.223, 16.023], [8.36, 6.222, 13.252], [8.517, 2.975, 17.857], [4.454, 3.011, 15.176], [9.753, 2.819, 16.521], [7.076, 9.911, 14.492], [9.472, 8.208, 17.729], [5.85, 0.628, 14.086], [2.021, 4.903, 16.932], [10.415, 5.243, 14.803], [9.851, 0.647, 17.536], [5.81, 8.661, 14.598], [4.29, 9.842, 13.923], [9.355, 6.638, 14.571], [1.724, 6.608, 18.841], [0.244, 4.35, 11.941], [6.33, 7.373, 15.723], [4.768, 0.986, 17.437], [10.706, 0.045, 15.034], [5.514, 4.486, 15.693], [10.827, 1.352, 16.133]]}, "run_times": ["melt and quench of 2 cells with the learned potential PET-MAD, 64 runs (165 atoms): 2,324 to 6,083 s each on 4 vCPUs (AMD EPYC, Intel Xeon).", "r²SCAN relaxation, 128 runs (165 atoms): 109 to 715 s each on 16 vCPUs (AMD EPYC, Intel Xeon).", "HSE06 single point, 4 runs (165 atoms): 461 to 932 s each on 16 vCPUs (AMD EPYC, Intel Xeon)."]}